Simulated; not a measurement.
{"material": "amorphous Co₇₈Zr₁₅B₇", "nominal_atomic_percent": {"B": 7.0, "Co": 78.0, "Zr": 15.0}, "how_its_cells_were_made": "The learned potential PET-OMat-S 1.0 cooled 4 melts of about 100 atoms (starting temperature 3100 to 3600 K) at 86 to 98 K/ps, with its pressure corrected to DFT's, to 45% of their starting temperature, and then to 300 K in a few ps. VASP, in r²SCAN at one k-point, with collinear spin from a ferromagnetic start, then relaxed each glass's atoms and volume at 0 K. So fast a quench leaves more disorder than a real glass has, and the composition may really crystallise or unmix.", "cell": "Number 4 of 4. One cell's values scatter about the glass's.", "atoms_in_the_cell": {"B": 7, "Co": 79, "Zr": 15}, "structure": {"method": "A learned potential's quench, relaxed in r²SCAN by VASP.", "cubic_cell_side_angstrom": 10.697, "positions_angstrom": {"B": [[8.08, 7.6, 6.07], [0.83, 4.32, 9.0], [2.97, 9.34, 5.43], [7.44, 4.3, 6.01], [7.17, 5.28, 4.49], [9.81, 5.26, 3.95], [2.65, 1.77, 3.83]], "Co": [[0.1, 9.93, 2.4], [2.65, 1.54, 6.13], [4.67, 2.24, 3.07], [8.32, 3.32, 0.14], [4.01, 7.59, 5.74], [0.28, 1.63, 6.61], [4.34, 4.81, 3.06], [0.72, 5.49, 2.71], [7.18, 8.95, 10.68], [1.19, 8.18, 8.62], [8.77, 10.1, 3.65], [2.01, 10.33, 7.32], [8.41, 9.61, 6.06], [3.43, 7.1, 9.9], [10.37, 5.52, 7.84], [9.42, 3.53, 6.5], [9.45, 10.01, 0.52], [4.19, 3.83, 0.9], [4.9, 8.86, 4.0], [8.67, 8.33, 1.86], [5.83, 2.1, 0.92], [9.34, 4.36, 2.02], [5.01, 6.0, 0.86], [0.88, 0.42, 0.45], [4.52, 2.73, 9.49], [2.6, 5.59, 1.29], [1.48, 8.15, 6.09], [1.05, 6.1, 10.1], [4.64, 5.15, 8.91], [9.87, 7.61, 7.0], [4.47, 10.15, 6.41], [3.82, 7.44, 2.29], [8.28, 10.16, 8.99], [7.34, 8.29, 4.13], [0.38, 5.63, 5.58], [3.38, 8.58, 7.84], [3.02, 1.86, 0.46], [5.84, 3.82, 4.82], [7.78, 6.03, 0.58], [9.67, 5.08, 10.14], [5.89, 3.84, 7.35], [6.65, 10.67, 7.29], [4.67, 8.68, 0.46], [3.42, 3.4, 4.93], [10.05, 6.54, 1.31], [3.55, 3.34, 7.43], [5.1, 7.06, 7.81], [6.52, 10.66, 4.96], [10.49, 9.84, 6.91], [4.16, 0.76, 8.25], [9.11, 1.23, 5.09], [5.4, 9.32, 8.83], [4.33, 5.2, 6.15], [5.04, 0.26, 10.44], [8.77, 5.79, 5.63], [5.1, 1.78, 6.13], [9.64, 1.33, 9.98], [8.21, 6.25, 3.13], [6.13, 7.06, 9.87], [4.0, 0.31, 4.32], [9.05, 1.02, 7.53], [2.85, 9.9, 9.81], [2.31, 8.62, 3.64], [6.42, 6.26, 6.09], [1.21, 1.49, 2.41], [1.25, 3.7, 6.93], [6.25, 4.32, 10.25], [7.39, 8.15, 7.99], [7.55, 0.73, 0.25], [6.92, 1.82, 3.72], [2.55, 3.46, 2.59], [2.7, 4.33, 9.83], [9.91, 3.17, 8.7], [8.45, 3.72, 4.23], [5.61, 6.51, 3.83], [6.15, 8.59, 6.12], [0.19, 10.17, 9.17], [6.43, 7.59, 1.89], [7.36, 2.24, 6.16]], "Zr": [[2.52, 6.03, 4.34], [6.72, 4.19, 2.25], [9.44, 7.74, 9.67], [1.68, 1.81, 8.91], [3.2, 10.5, 1.95], [10.26, 7.8, 4.21], [2.31, 6.0, 7.59], [9.14, 1.64, 2.25], [1.02, 0.01, 4.64], [7.77, 5.4, 8.29], [0.56, 3.21, 4.35], [6.97, 2.02, 8.86], [1.39, 8.21, 0.89], [6.41, 10.3, 2.27], [0.66, 3.44, 0.71]]}}, "density": {"method": "The volume that VASP's r²SCAN gave after the learned potential's quench.", "known_error": "Against 31 measured amorphous metals it was 3% high on average, and its root-mean-square error in a change was 9%.", "g_per_cm3": 8.28}}